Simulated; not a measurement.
{"material": "amorphous Ta₂Zr₂O₉ on InAlAs₂", "family": "amorphous insulators on silicon, germanium and other cubic channels", "design": {"channel": "InAlAs2", "host": "Ta", "guest": "Zr", "share": 0.5, "nitrogen": 0}, "what": "one periodic stack of amorphous Ta₂Zr₂O₉ and InAlAs₂(001), with two interfaces", "formula": "Al24In24Ta20Zr20As40O102", "method": "A stack is periodic, with two abrupt interfaces on InAlAs₂(001), and has no native oxide, interlayer, hydrogen or fixed charge. Both of the channel's faces end in Al and In. The insulator has just enough extra anions to take the electrons of the faces' cut bonds. The channel is an unstrained, ordered cell of eight atoms, and not a random alloy. The insulator was melted and quenched between the faces by the learned potential PET-MAD, with every mass set to 25 u, under restraints that keep the channel whole, its back bonds free of anions, the anions apart and the film unpolarised. Then r²SCAN relaxed it for up to about eight steps at one k-point, with the channel's inner planes held, and lined up the two sides by the potentials at their atoms. The insulator's edges are medians over 6 cells of the glass alone, which PET-MAD quenched and r²SCAN relaxed. They are from PBE0 with 1/ε∞ of exact exchange, in one snapshot of PET-MAD's zero-point and 300 K vibrations. The channel's edges are HSE06's at r²SCAN's lattice, with the valence edge raised as spin–orbit coupling raises r²SCAN's. The code is our DFT code, but for the channel's lattice and spin–orbit shift and the glass's ε∞, which are VASP's.", "check_against_measurements": {"summary": "This method failed its check, against internal photoemission from one group on 12 channels and photoemission from seven groups on silicon. Between channels, a change in the insulator's conduction edge over the channel's valence edge was 0.68 eV off (root mean square), where 0.5 was allowed and predicting no change gives 0.70. A change of insulator was 0.69 eV off for electrons, against 0.64, and 0.87 for holes, against 0.92. Without silica, both were about twice as far off as predicting no change. Against internal photoemission, the conduction edges of insulators other than silica lay 0.5 eV too low on silicon, on average, and 0.5 eV too high on germanium. Barriers for holes were 0.7 eV too high on average, and Al₂O₃'s and HfO₂'s on silicon 0.9 to 2.3 eV too high. Nine of the alloy channels weren't compared, SiGe among them. The channel's gap, which the barrier for electrons subtracts, is unchecked, as are the density, the permittivity and the bonds.", "properties": {}}, "caveats": ["The potential feels no long-range field, and it sets where the ions near the interface end up, and so the interface's dipole. Melting eight pairs again in r²SCAN moved their mean barriers by up to 0.7 eV, and the standard errors leave that out.", "A stack has a gap if r²SCAN gives it over 0.3 eV at its one k-point. The others are averaged in, and the mean is unsound if they are the majority.", "By our own rule, a cell is partly crystallised if its cations' strongest Bragg peak is over half a perfect crystal's. Glassy ones have 0.15 to 0.4 of it, and some lie between.", "The hybrid's gaps of these glasses can miss those of real films by about 2 eV either way. Silica's is 9.9 eV against a measured 8.9 (Afanas'ev and Stesmans, 2000)."], "this_stack": {"electron_barrier_ev": 1.192, "hole_barrier_ev": 2.999, "r2scan_gap_at_one_k_point_ev": 1.605}, "mean_of_all_stacks": {"electron_barrier_ev": 1.15, "hole_barrier_ev": 3.04, "percent_with_a_gap": 100.0}, "partly_crystallised": false, "strongest_bragg_peak_of_the_cations": 0.229, "mean_atom_of_the_channel_faces": {"bonds_to_insulator_anions": 2.438, "bonds_to_insulator_cations": 0.312, "bonds_along_the_face": 0.0, "share_with_under_four_bonds": 0.0}, "largest_force_left_ev_angstrom": 0.128, "quench_ps": 13.8, "structure_from_learned_potential": {"lattice_angstrom": [[11.771, 0.0, 0.0], [0.0, 11.771, 0.0], [0.0, 0.0, 31.993]], "sites_fractional": [["Al", 0.0776, 0.0176, 0.4761], ["In", 0.2525, 0.2557, 0.4403], ["Al", 0.9696, 0.5162, 0.4739], ["In", 0.2769, 0.8173, 0.4553], ["Al", 0.5193, 0.0044, 0.4759], ["In", 0.7835, 0.2844, 0.4601], ["Al", 0.4774, 0.4956, 0.4718], ["In", 0.7167, 0.7125, 0.4504], ["As", 0.0966, 0.3841, 0.4116], ["As", 0.4068, 0.1195, 0.4144], ["As", 0.1097, 0.8951, 0.4096], ["As", 0.3845, 0.6381, 0.417], ["As", 0.6075, 0.3766, 0.4187], ["As", 0.902, 0.1243, 0.4231], ["As", 0.608, 0.8823, 0.4161], ["As", 0.887, 0.618, 0.4112], ["Al", 0.9977, 0.2467, 0.369], ["In", 0.2594, 0.0088, 0.3664], ["Al", 0.0013, 0.7528, 0.3675], ["In", 0.2488, 0.5056, 0.3703], ["Al", 0.507, 0.2522, 0.3682], ["In", 0.7581, 0.0074, 0.3727], ["Al", 0.4987, 0.753, 0.3685], ["In", 0.7433, 0.4924, 0.3679], ["As", 0.1142, 0.125, 0.3219], ["As", 0.3858, 0.375, 0.3219], ["As", 0.1142, 0.625, 0.3219], ["As", 0.3858, 0.875, 0.3219], ["As", 0.6142, 0.125, 0.3219], ["As", 0.8858, 0.375, 0.3219], ["As", 0.6142, 0.625, 0.3219], ["As", 0.8858, 0.875, 0.3219], ["Al", 0.0, 0.0, 0.2759], ["In", 0.25, 0.25, 0.2759], ["Al", 0.0, 0.5, 0.2759], ["In", 0.25, 0.75, 0.2759], ["Al", 0.5, 0.0, 0.2759], ["In", 0.75, 0.25, 0.2759], ["Al", 0.5, 0.5, 0.2759], ["In", 0.75, 0.75, 0.2759], ["As", 0.1142, 0.375, 0.2299], ["As", 0.3858, 0.125, 0.2299], ["As", 0.1142, 0.875, 0.2299], ["As", 0.3858, 0.625, 0.2299], ["As", 0.6142, 0.375, 0.2299], ["As", 0.8858, 0.125, 0.2299], ["As", 0.6142, 0.875, 0.2299], ["As", 0.8858, 0.625, 0.2299], ["Al", 0.0, 0.25, 0.184], ["In", 0.25, 0.0, 0.184], ["Al", 0.0, 0.75, 0.184], ["In", 0.25, 0.5, 0.184], ["Al", 0.5, 0.25, 0.184], ["In", 0.75, 0.0, 0.184], ["Al", 0.5, 0.75, 0.184], ["In", 0.75, 0.5, 0.184], ["As", 0.1142, 0.125, 0.138], ["As", 0.3858, 0.375, 0.138], ["As", 0.1142, 0.625, 0.138], ["As", 0.3858, 0.875, 0.138], ["As", 0.6142, 0.125, 0.138], ["As", 0.8858, 0.375, 0.138], ["As", 0.6142, 0.625, 0.138], ["As", 0.8858, 0.875, 0.138], ["Al", 0.9983, 0.0034, 0.0927], ["In", 0.253, 0.2466, 0.0921], ["Al", 0.998, 0.5001, 0.0918], ["In", 0.2489, 0.7529, 0.0916], ["Al", 0.4957, 0.0065, 0.0928], ["In", 0.7529, 0.2502, 0.0883], ["Al", 0.5051, 0.4996, 0.0931], ["In", 0.7457, 0.7558, 0.0908], ["As", 0.1117, 0.3687, 0.0477], ["As", 0.3942, 0.1332, 0.0429], ["As", 0.116, 0.8882, 0.0468], ["As", 0.4035, 0.6366, 0.0516], ["As", 0.6164, 0.3825, 0.0419], ["As", 0.8938, 0.1216, 0.0419], ["As", 0.6064, 0.8875, 0.0477], ["As", 0.8892, 0.6307, 0.0457], ["Al", 0.0332, 0.2266, 0.9968], ["In", 0.2443, 0.0198, 0.9995], ["Al", 0.0267, 0.7396, 0.0022], ["In", 0.2697, 0.4943, 0.0177], ["Al", 0.4787, 0.2834, 0.9947], ["In", 0.7545, 0.9904, 0.9997], ["Al", 0.499, 0.7667, 0.9959], ["In", 0.7301, 0.5385, 0.9997], ["O", 0.7325, 0.7311, 0.5393], ["Zr", 0.3019, 0.8237, 0.6788], ["O", 0.7975, 0.6133, 0.944], ["O", 0.1533, 0.5251, 0.8141], ["Ta", 0.4262, 0.8968, 0.9129], ["Zr", 0.5569, 0.2648, 0.5437], ["O", 0.2049, 0.5364, 0.7223], ["O", 0.1529, 0.2283, 0.6084], ["O", 0.429, 0.4404, 0.6446], ["Zr", 0.6883, 0.1962, 0.8166], ["O", 0.6677, 0.3616, 0.774], ["O", 0.7221, 0.921, 0.6915], ["O", 0.328, 0.6991, 0.7947], ["O", 0.6521, 0.6284, 0.8906], ["O", 0.1128, 0.7625, 0.8295], ["O", 0.383, 0.2438, 0.6789], ["Zr", 0.3256, 0.4118, 0.9184], ["Zr", 0.3507, 0.0791, 0.7161], ["O", 0.6619, 0.0947, 0.7646], ["O", 0.8902, 0.4002, 0.4944], ["O", 0.5149, 0.9516, 0.5837], ["O", 0.3872, 0.9067, 0.8564], ["O", 0.9957, 0.3993, 0.7547], ["Zr", 0.822, 0.5957, 0.8724], ["Ta", 0.1859, 0.1193, 0.9046], ["O", 0.2323, 0.0648, 0.5664], ["Ta", 0.2301, 0.6565, 0.8359], ["O", 0.1345, 0.1428, 0.9704], ["O", 0.4474, 0.2136, 0.5933], ["O", 0.3525, 0.7037, 0.6308], ["O", 0.2777, 0.8383, 0.5645], ["O", 0.2963, 0.5665, 0.953], ["O", 0.3969, 0.9234, 0.4921], ["Zr", 0.5044, 0.6263, 0.6529], ["Zr", 0.8208, 0.5235, 0.657], ["O", 0.6061, 0.6656, 0.9822], ["O", 0.3691, 0.3749, 0.9814], ["O", 0.4439, 0.7306, 0.9001], ["O", 0.9632, 0.7041, 0.7509], ["O", 0.7643, 0.8711, 0.7742], ["O", 0.8473, 0.2654, 0.804], ["Zr", 0.8326, 0.3655, 0.5605], ["Zr", 0.309, 0.4023, 0.6925], ["O", 0.9839, 0.575, 0.6709], ["Zr", 0.3581, 0.6821, 0.5694], ["O", 0.5319, 0.1872, 0.8464], ["O", 0.1978, 0.347, 0.5397], ["O", 0.1014, 0.9838, 0.9019], ["O", 0.1564, 0.1484, 0.4832], ["Ta", 0.4963, 0.5935, 0.8763], ["O", 0.3763, 0.5886, 0.5119], ["O", 0.7951, 0.4502, 0.7183], ["Ta", 0.2468, 0.484, 0.512], ["Zr", 0.4836, 0.6876, 0.7644], ["O", 0.8133, 0.6655, 0.6168], ["O", 0.1491, 0.6488, 0.0029], ["O", 0.533, 0.4211, 0.5205], ["Zr", 0.61, 0.5914, 0.5415], ["O", 0.9281, 0.8354, 0.6602], ["O", 0.215, 0.7333, 0.8953], ["O", 0.7218, 0.0734, 0.9445], ["O", 0.7225, 0.2409, 0.8788], ["Zr", 0.0504, 0.8265, 0.8833], ["O", 0.3052, 0.9204, 0.7275], ["O", 0.0189, 0.0381, 0.5301], ["O", 0.9029, 0.4425, 0.8808], ["O", 0.3079, 0.9975, 0.9361], ["O", 0.4585, 0.4843, 0.7257], ["Ta", 0.7034, 0.7527, 0.9397], ["Ta", 0.9939, 0.7197, 0.6934], ["O", 0.7252, 0.2555, 0.5276], ["O", 0.5991, 0.31, 0.6894], ["O", 0.983, 0.5255, 0.5769], ["O", 0.1175, 0.5386, 0.4876], ["Ta", 0.7655, 0.8117, 0.6502], ["O", 0.1866, 0.1188, 0.6908], ["O", 0.4889, 0.4512, 0.9039], ["Ta", 0.1902, 0.0847, 0.6348], ["O", 0.9138, 0.6319, 0.5033], ["O", 0.5109, 0.0187, 0.7034], ["O", 0.3434, 0.4029, 0.4733], ["O", 0.1543, 0.8985, 0.4993], ["O", 0.5172, 0.0251, 0.8994], ["O", 0.8034, 0.8312, 0.9741], ["O", 0.5167, 0.598, 0.8194], ["Ta", 0.6247, 0.1505, 0.91], ["O", 0.3542, 0.8019, 0.9732], ["O", 0.5488, 0.2344, 0.9507], ["O", 0.9274, 0.9136, 0.8488], ["Ta", 0.0112, 0.3558, 0.908], ["Zr", 0.4121, 0.0696, 0.8335], ["Ta", 0.8913, 0.6534, 0.5599], ["Zr", 0.7928, 0.6957, 0.7642], ["O", 0.5584, 0.8517, 0.9518], ["O", 0.6267, 0.3299, 0.5986], ["O", 0.08, 0.9832, 0.6181], ["O", 0.9623, 0.3156, 0.9613], ["O", 0.1883, 0.4211, 0.6497], ["O", 0.499, 0.5821, 0.5901], ["O", 0.3242, 0.5496, 0.8688], ["O", 0.3146, 0.9801, 0.645], ["O", 0.062, 0.2174, 0.8861], ["Zr", 0.1102, 0.1844, 0.5444], ["O", 0.1459, 0.7653, 0.6856], ["O", 0.8349, 0.5314, 0.8048], ["O", 0.6423, 0.5247, 0.6692], ["O", 0.1417, 0.4368, 0.9139], ["O", 0.7745, 0.7205, 0.8277], ["O", 0.5447, 0.8456, 0.7668], ["Ta", 0.8401, 0.3988, 0.774], ["O", 0.7487, 0.8962, 0.5986], ["O", 0.7226, 0.8436, 0.8911], ["O", 0.3906, 0.105, 0.7749], ["O", 0.2598, 0.106, 0.8533], ["Ta", 0.6151, 0.4428, 0.7235], ["Ta", 0.7797, 0.8903, 0.8368], ["Zr", 0.1064, 0.9013, 0.5604], ["O", 0.7594, 0.5202, 0.5567], ["O", 0.9395, 0.6975, 0.8881], ["Ta", 0.6269, 0.962, 0.7366], ["O", 0.9949, 0.775, 0.5679], ["O", 0.2301, 0.5464, 0.57], ["O", 0.485, 0.1175, 0.5147], ["O", 0.6383, 0.9529, 0.509], ["Ta", 0.2305, 0.7087, 0.9541], ["O", 0.4274, 0.7124, 0.7043], ["O", 0.244, 0.3325, 0.7494], ["Ta", 0.1453, 0.4481, 0.7626], ["Zr", 0.3816, 0.9931, 0.5503], ["O", 0.8013, 0.6958, 0.6972], ["O", 0.8478, 0.3894, 0.6236], ["Ta", 0.5064, 0.3032, 0.6385], ["O", 0.7113, 0.0351, 0.8412], ["Ta", 0.6341, 0.8672, 0.557], ["O", 0.5985, 0.5979, 0.479], ["O", 0.0744, 0.7845, 0.9519], ["O", 0.6112, 0.7514, 0.6434], ["Zr", 0.1148, 0.4145, 0.5954], ["O", 0.9898, 0.2945, 0.5642], ["O", 0.5166, 0.754, 0.5465], ["O", 0.6402, 0.6085, 0.75], ["O", 0.2909, 0.2491, 0.9143]]}, "structure_after_r2scan": {"lattice_angstrom": [[11.771, 0.0, 0.0], [0.0, 11.771, 0.0], [0.0, 0.0, 31.993]], "sites_fractional": [["Al", 0.0849, 0.996, 0.4762], ["In", 0.2512, 0.2423, 0.44], ["Al", 0.978, 0.503, 0.4697], ["In", 0.2834, 0.8092, 0.4582], ["Al", 0.5208, 0.9907, 0.4739], ["In", 0.785, 0.2771, 0.4563], ["Al", 0.4769, 0.4867, 0.4701], ["In", 0.7179, 0.7068, 0.4556], ["As", 0.0977, 0.3748, 0.4113], ["As", 0.409, 0.1145, 0.4134], ["As", 0.1172, 0.8855, 0.4098], ["As", 0.3837, 0.6333, 0.4176], ["As", 0.6093, 0.3725, 0.4178], ["As", 0.9022, 0.1166, 0.4213], ["As", 0.6106, 0.8723, 0.4161], ["As", 0.886, 0.62, 0.4121], ["Al", 0.9945, 0.2428, 0.3679], ["In", 0.258, 0.007, 0.3663], ["Al", 0.0005, 0.7516, 0.3676], ["In", 0.2466, 0.5032, 0.3707], ["Al", 0.5054, 0.2506, 0.3677], ["In", 0.7556, 0.0039, 0.3721], ["Al", 0.4966, 0.7489, 0.3684], ["In", 0.7442, 0.4942, 0.3682], ["As", 0.1142, 0.125, 0.3219], ["As", 0.3858, 0.375, 0.3219], ["As", 0.1142, 0.625, 0.3219], ["As", 0.3858, 0.875, 0.3219], ["As", 0.6142, 0.125, 0.3219], ["As", 0.8858, 0.375, 0.3219], ["As", 0.6142, 0.625, 0.3219], ["As", 0.8858, 0.875, 0.3219], ["Al", 0.0, 0.0, 0.2759], ["In", 0.25, 0.25, 0.2759], ["Al", 0.0, 0.5, 0.2759], ["In", 0.25, 0.75, 0.2759], ["Al", 0.5, 0.0, 0.2759], ["In", 0.75, 0.25, 0.2759], ["Al", 0.5, 0.5, 0.2759], ["In", 0.75, 0.75, 0.2759], ["As", 0.1142, 0.375, 0.2299], ["As", 0.3858, 0.125, 0.2299], ["As", 0.1142, 0.875, 0.2299], ["As", 0.3858, 0.625, 0.2299], ["As", 0.6142, 0.375, 0.2299], ["As", 0.8858, 0.125, 0.2299], ["As", 0.6142, 0.875, 0.2299], ["As", 0.8858, 0.625, 0.2299], ["Al", 0.0, 0.25, 0.184], ["In", 0.25, 0.0, 0.184], ["Al", 0.0, 0.75, 0.184], ["In", 0.25, 0.5, 0.184], ["Al", 0.5, 0.25, 0.184], ["In", 0.75, 0.0, 0.184], ["Al", 0.5, 0.75, 0.184], ["In", 0.75, 0.5, 0.184], ["As", 0.1142, 0.125, 0.138], ["As", 0.3858, 0.375, 0.138], ["As", 0.1142, 0.625, 0.138], ["As", 0.3858, 0.875, 0.138], ["As", 0.6142, 0.125, 0.138], ["As", 0.8858, 0.375, 0.138], ["As", 0.6142, 0.625, 0.138], ["As", 0.8858, 0.875, 0.138], ["Al", 0.9978, 0.0021, 0.0925], ["In", 0.2525, 0.2459, 0.0922], ["Al", 0.9981, 0.4985, 0.0916], ["In", 0.2486, 0.7522, 0.0922], ["Al", 0.4962, 0.0041, 0.0927], ["In", 0.7523, 0.2485, 0.0892], ["Al", 0.5061, 0.4977, 0.0928], ["In", 0.7453, 0.755, 0.0914], ["As", 0.1062, 0.3614, 0.0469], ["As", 0.3911, 0.1283, 0.0426], ["As", 0.1126, 0.8826, 0.0463], ["As", 0.3983, 0.6309, 0.0511], ["As", 0.613, 0.3747, 0.0412], ["As", 0.8876, 0.1164, 0.042], ["As", 0.599, 0.8774, 0.0472], ["As", 0.8854, 0.6274, 0.0456], ["Al", 0.0269, 0.2173, 0.9968], ["In", 0.2406, 0.0138, 1.0], ["Al", 0.0217, 0.735, 0.0022], ["In", 0.2653, 0.4855, 0.0179], ["Al", 0.4739, 0.275, 0.9943], ["In", 0.7466, 0.9833, 0.0006], ["Al", 0.4929, 0.7517, 0.9952], ["In", 0.7289, 0.5296, 0.0004], ["O", 0.7321, 0.7142, 0.535], ["Zr", 0.2935, 0.793, 0.6793], ["O", 0.7935, 0.6042, 0.9426], ["O", 0.1438, 0.5026, 0.8133], ["Ta", 0.4158, 0.8794, 0.9137], ["Zr", 0.5669, 0.2561, 0.5412], ["O", 0.1947, 0.5056, 0.7217], ["O", 0.1607, 0.2046, 0.6073], ["O", 0.4154, 0.4009, 0.641], ["Zr", 0.6799, 0.17, 0.8152], ["O", 0.6575, 0.3341, 0.7721], ["O", 0.7129, 0.8953, 0.6903], ["O", 0.3186, 0.6722, 0.7934], ["O", 0.6429, 0.6073, 0.8903], ["O", 0.1108, 0.7484, 0.8275], ["O", 0.3651, 0.2059, 0.6757], ["Zr", 0.3141, 0.3958, 0.9186], ["Zr", 0.3384, 0.0445, 0.7177], ["O", 0.6575, 0.0724, 0.761], ["O", 0.8981, 0.3872, 0.4906], ["O", 0.5125, 0.935, 0.5833], ["O", 0.3732, 0.8881, 0.8572], ["O", 0.9869, 0.3744, 0.7533], ["Zr", 0.8124, 0.5764, 0.8727], ["Ta", 0.1735, 0.1035, 0.9048], ["O", 0.2346, 0.0345, 0.5664], ["Ta", 0.2199, 0.6344, 0.8351], ["O", 0.1248, 0.1305, 0.9694], ["O", 0.4389, 0.1749, 0.5872], ["O", 0.3449, 0.6676, 0.6339], ["O", 0.2547, 0.7923, 0.5686], ["O", 0.283, 0.551, 0.9525], ["O", 0.3958, 0.9268, 0.4957], ["Zr", 0.4953, 0.5926, 0.6556], ["Zr", 0.8139, 0.4959, 0.6551], ["O", 0.6026, 0.6532, 0.9819], ["O", 0.3613, 0.3629, 0.9809], ["O", 0.4357, 0.7133, 0.8987], ["O", 0.953, 0.6729, 0.7512], ["O", 0.7578, 0.843, 0.7716], ["O", 0.8386, 0.2385, 0.8023], ["Zr", 0.8473, 0.3531, 0.5556], ["Zr", 0.2977, 0.3722, 0.6917], ["O", 0.9764, 0.5472, 0.6692], ["Zr", 0.3527, 0.6559, 0.5717], ["O", 0.5252, 0.167, 0.8451], ["O", 0.2002, 0.3241, 0.537], ["O", 0.0913, 0.9674, 0.8992], ["O", 0.1652, 0.1265, 0.4829], ["Ta", 0.4885, 0.5742, 0.8764], ["O", 0.376, 0.5703, 0.513], ["O", 0.7848, 0.4147, 0.7158], ["Ta", 0.2484, 0.4637, 0.5109], ["Zr", 0.4761, 0.6669, 0.7657], ["O", 0.804, 0.6377, 0.6152], ["O", 0.142, 0.642, 0.003], ["O", 0.5339, 0.4091, 0.5189], ["Zr", 0.6065, 0.5712, 0.5419], ["O", 0.9197, 0.8048, 0.6607], ["O", 0.2016, 0.7107, 0.8944], ["O", 0.7077, 0.0566, 0.9436], ["O", 0.7165, 0.2153, 0.8768], ["Zr", 0.0434, 0.8084, 0.8813], ["O", 0.2928, 0.8878, 0.7289], ["O", 0.0212, 0.0197, 0.5282], ["O", 0.889, 0.4221, 0.8795], ["O", 0.2965, 0.9823, 0.9358], ["O", 0.449, 0.46, 0.7182], ["Ta", 0.6994, 0.7417, 0.9402], ["Ta", 0.9856, 0.6897, 0.6937], ["O", 0.7314, 0.2484, 0.5252], ["O", 0.5801, 0.2782, 0.6884], ["O", 0.9802, 0.5007, 0.5741], ["O", 0.1241, 0.5258, 0.4861], ["Ta", 0.7558, 0.7818, 0.6505], ["O", 0.1737, 0.0882, 0.6921], ["O", 0.4781, 0.4326, 0.9039], ["Ta", 0.1877, 0.0613, 0.6359], ["O", 0.9215, 0.6129, 0.5025], ["O", 0.4996, 0.9873, 0.7042], ["O", 0.3465, 0.391, 0.4705], ["O", 0.1534, 0.8741, 0.4999], ["O", 0.5039, 0.0102, 0.8989], ["O", 0.7962, 0.8249, 0.9733], ["O", 0.5098, 0.5739, 0.8193], ["Ta", 0.6124, 0.1358, 0.9096], ["O", 0.3482, 0.787, 0.9706], ["O", 0.5407, 0.225, 0.9494], ["O", 0.9205, 0.8916, 0.845], ["Ta", 0.9999, 0.3399, 0.9076], ["Zr", 0.4003, 0.0495, 0.8352], ["Ta", 0.8879, 0.6336, 0.5577], ["Zr", 0.7832, 0.6656, 0.7634], ["O", 0.5508, 0.8368, 0.9506], ["O", 0.6098, 0.3011, 0.5997], ["O", 0.0745, 0.9675, 0.6171], ["O", 0.9539, 0.3045, 0.9614], ["O", 0.18, 0.3959, 0.6495], ["O", 0.4993, 0.5576, 0.5924], ["O", 0.3155, 0.5313, 0.8683], ["O", 0.3086, 0.9531, 0.6478], ["O", 0.0502, 0.201, 0.8859], ["Zr", 0.1156, 0.1582, 0.5441], ["O", 0.1375, 0.7346, 0.686], ["O", 0.822, 0.5054, 0.8023], ["O", 0.6366, 0.4899, 0.6672], ["O", 0.1302, 0.4214, 0.9115], ["O", 0.7637, 0.6959, 0.826], ["O", 0.539, 0.8224, 0.7686], ["Ta", 0.831, 0.3716, 0.7724], ["O", 0.7388, 0.8662, 0.5993], ["O", 0.7182, 0.8215, 0.8893], ["O", 0.3844, 0.0765, 0.7756], ["O", 0.2488, 0.0927, 0.853], ["Ta", 0.6064, 0.4124, 0.7211], ["Ta", 0.7729, 0.8651, 0.8344], ["Zr", 0.1075, 0.8756, 0.5611], ["O", 0.7584, 0.5009, 0.5521], ["O", 0.9373, 0.6747, 0.8836], ["Ta", 0.6207, 0.9363, 0.7363], ["O", 0.9854, 0.7561, 0.5678], ["O", 0.2291, 0.5193, 0.57], ["O", 0.5027, 0.1152, 0.51], ["O", 0.6347, 0.9349, 0.5087], ["Ta", 0.2207, 0.6945, 0.9536], ["O", 0.4207, 0.6891, 0.7058], ["O", 0.2358, 0.3037, 0.7488], ["Ta", 0.1368, 0.4195, 0.7629], ["Zr", 0.4007, 0.0207, 0.552], ["O", 0.7941, 0.663, 0.6965], ["O", 0.8397, 0.3673, 0.619], ["Ta", 0.4894, 0.2639, 0.6375], ["O", 0.6993, 0.0068, 0.837], ["Ta", 0.6278, 0.8467, 0.5559], ["O", 0.5947, 0.5882, 0.4795], ["O", 0.065, 0.772, 0.9505], ["O", 0.6042, 0.7186, 0.6478], ["Zr", 0.1157, 0.3917, 0.5936], ["O", 0.9976, 0.2729, 0.563], ["O", 0.5146, 0.7317, 0.5487], ["O", 0.6274, 0.5792, 0.7475], ["O", 0.2797, 0.2334, 0.9137]]}, "definitions": "The barrier for holes is the channel's valence edge less the insulator's, and that for electrons is the insulator's conduction edge less the channel's. By our own rule, the glass's valence edge passes over one filled level for every 20 anions, which in oxides usually puts it 0.2 to 0.7 eV under the highest, and with nitrogen can put it further. Its conduction edge passes over up to as many empty levels that are spread over fewer than ten atoms.", "run_times": ["r²SCAN and HSE06 on the channel's crystal in our DFT code (8 atoms): 322 s on 16 vCPUs (Intel Xeon).", "melt, quench and vibrations of the glass with PET-MAD, 6 runs (104 atoms): 978 to 2,252 s each on 4 vCPUs (AMD EPYC, Intel Xeon).", "r²SCAN relaxation of the glass in our DFT code, 6 runs (104 atoms): 138 to 628 s each on 16 vCPUs (AMD EPYC, Intel Xeon).", "levels of the glass in our DFT code, once with HSE06 and twice with dielectric-dependent PBE0, 6 runs (104 atoms): 210 to 450 s each on 16 vCPUs (AMD EPYC).", "melt and quench of the insulator on the channel with PET-MAD, 10 runs (230 atoms): 638 to 1,238 s each on 16 vCPUs (AMD EPYC, Intel Xeon).", "r²SCAN relaxation of the stack in our DFT code, 10 runs (230 atoms): 170 to 600 s each on 16 vCPUs (AMD EPYC, Intel Xeon)."]}